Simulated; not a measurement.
{"formula": "BaLaCuSeS2", "space_group": "Cmcm", "property": "relaxed structure and formation energy", "method": {"name": "r²SCAN+rVV10", "program": "dft", "known_error": "On compounds with a large volume per atom in our tests, it missed measured formation enthalpies by 0.06 eV per atom and volumes by 1.7% on average. Its competing phases and elements may have used any of our builds. Put on one zero, their energies agreed within 0.13 meV per atom in nine of ten, but about one magnetic run in fifty ended in another state."}, "notes": ["A learned potential took the relaxation's first steps, and DFT finished it. No distortion of lower symmetry was looked for, except any that an order of spins or orbitals brings, so the crystal may be unstable against one.", "The hull is built from a list of measured and predicted phases of these elements, in the same method. Most of those were relaxed by a learned potential and then loosely by DFT, which in a few left the potential's cell as it was.", "In our tests the cohesive energies of 22 transition metals missed by 0.4 eV per atom on average, and a compound carries its elements' errors in proportion.", "Our list of phases has no other structure of this formula, so none was compared.", "r²SCAN+rVV10 puts Cu's and Ag's filled d levels too high, so such a compound's gap is typically 0.6 to 1.1 eV too narrow, and can close."], "caution": "Some of these results are doubtful; see the notes after them.", "structure": {"cell": {"a": 4.173, "b": 13.638, "c": 11.053}, "sites": [["Ba", "4c", 0, 0.2444, 0.25], ["La", "4a", 0, 0, 0], ["Cu", "4c", 0, 0.5321, 0.25], ["Se", "4c", 0, 0.9252, 0.25], ["S", "8f", 0, 0.3683, 0.5791]], "relaxed_in": "r²SCAN+rVV10", "before_relaxation": {"source": "a calculated one from the Open Quantum Materials Database", "space_group": "Cmcm", "cell": {"a": 4.185, "b": 13.938, "c": 11.019}, "sites": [["Ba", "4c", 0, 0.2446, 0.25], ["La", "4a", 0, 0, 0], ["Cu", "4c", 0, 0.534, 0.25], ["Se", "4c", 0, 0.9245, 0.25], ["S", "8f", 0, 0.3695, 0.5778]]}}, "values": {"formation_energy_eV_per_atom": -1.943, "energy_above_hull_meV_per_atom": 27, "cohesive_energy_eV_per_atom": 5.18, "band_gap_eV": 1.53, "gap_is_direct": false, "least_direct_gap_eV": 1.66, "density_g_per_cm3": 5.1, "volume_Å3_per_atom": 26.21, "magnetic_order": "none", "dimensions_of_bonding": 3, "is_polar": false, "nearest_neighbours_Å": {"Cu–S": 2.33, "Cu–Se": 2.55, "La–S": 2.89, "Ba–S": 3.21}, "neighbours": {"Ba": "6 S (4 at 3.21 and 2 at 4.01 Å), 2 Se at 3.23 Å and 3 Cu (2 at 3.57 and 1 at 3.92 Å)", "La": "4 S at 2.89 Å and 2 Se at 2.95 Å [LaS₄Se₂ octahedron, angles 86 to 94°]", "Cu": "2 S at 2.33 Å and 2 Se at 2.55 Å [CuS₂Se₂ tetrahedron]", "Se": "2 Cu at 2.55 Å (110° apart), 2 La at 2.95 Å and 2 Ba at 3.23 Å", "S": "1 Cu at 2.33 Å, 2 La at 2.89 Å and 3 Ba (2 at 3.21 and 1 at 4.01 Å)"}, "shortest_distances_of_other_pairs_Å": {"La–Cu": 3.49}, "lowest_mixture_of_other_formulas": [{"formula": "BaLaCuS3", "space_group": "Pnma", "share_of_atoms": 0.667, "formation_energy_eV_per_atom": -2.018, "structure_is_from": "the Materials Project"}, {"formula": "BaLaCuSe3", "space_group": "Pnma", "share_of_atoms": 0.333, "formation_energy_eV_per_atom": -1.876, "structure_is_from": "the Materials Project"}], "energy_above_that_mixture_meV_per_atom": 27}, "notes_on_the_results": {"notes": ["In a separate calculation of its elastic constants at 0 K, a strain lowered the structure's energy, so it came out mechanically unstable. These values are for it undistorted.", "Through its 2 Se and 6 S, Ba shares faces with 2 Ba, edges with 4 Ba, 6 La and 3 Cu, and corners with 4 La and 4 Cu. Through its 2 Se and 4 S, La shares edges with 6 Ba, 2 La and 4 Cu, and corners with 4 Ba and 2 La (La–Se–La 139°). Through its 2 Se and 2 S, Cu shares edges with 3 Ba and 4 La, and corners with 4 Ba and 2 Cu (Cu–Se–Cu 110°).", "The formation energy is relative to bcc Ba, double hcp La, fcc Cu, trigonal Se and orthorhombic S₈.", "No moments survive from a start with parallel spins.", "The band gap is indirect, from Γ to the zone-boundary point k = (0, 1, 0). The least direct gap lies at the zone-boundary point k = (0, 1, 0). Here k is in the reciprocal axes of the conventional cell."]}, "run_times": {"relaxation_and_ground_state": ["The learned potential PET-MAD, first guess at the structure, which DFT may not use (12 atoms): 11 s on 4 vCPUs (Intel Xeon).", "r²SCAN+rVV10 single point, 2 runs (12 atoms): 15 s (40 k-points, spin-polarised) and 20 s (144 k-points) on 4 vCPUs (AMD EPYC).", "r²SCAN+rVV10 relaxation (12 atoms, 40 k-points, 6 steps): 14 s on 16 vCPUs (AMD EPYC).", "r²SCAN+rVV10 single point with band energies (12 atoms, 40 k-points, bands at 52 k-points): 10 s on 16 vCPUs (AMD EPYC).", "r²SCAN+rVV10 single point with band energies (12 atoms, 40 k-points, bands at 8 k-points): 18 s on 4 vCPUs (AMD EPYC).", "Together these used 11 vCPU-minutes."]}}